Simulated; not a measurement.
{"formula": "Sc3OS", "space_group": "Cmcm", "property": "Bader charges", "method": {"name": "r²SCAN, with Bader's analysis of the density", "program": "our DFT code", "known_error": "In our tests on over 100 crystals, our DFT code's and VASP's mean charges of an element differed by 0.01 e in the median, and by about 0.3 e at most, in perchlorates, where our DFT code's match a calculation with all the electrons."}, "notes": ["A Bader charge is not an oxidation state: in a salt it's usually smaller, and in an alloy it also counts how the atoms share the space.", "Our own script averages the atoms' charges, and gives any maximum of the density on a bond between two like atoms of a non-metal or metalloid to those atoms.", "Electrons between the atoms, as in an electride, count as an atom's unless the density has a maximum there."], "caution": "Some of these results are doubtful; see the notes after them.", "values": {"mean_charges_e": {"Sc": null, "O": -1.53, "S": -1.57}, "mean_basin_volumes_Å3": {"Sc": 13.9, "O": 13.6, "S": 23.0}, "electrons_outside_the_atoms_per_formula_unit": null}, "structure": {"cell": {"a": 3.329, "b": 19.465, "c": 5.064}, "sites": [["Sc", "4c", 0, 0.0415, 0.25], ["Sc", "4c", 0, 0.1941, 0.25], ["Sc", "4c", 0, 0.3977, 0.25], ["O", "4c", 0, 0.6204, 0.25], ["S", "4c", 0, 0.7962, 0.25]], "relaxed_in": "r²SCAN", "starting_structure": "a calculated one from the Alexandria database"}, "ground_state": {"method": "r²SCAN", "program": "our DFT code", "energy_above_hull_meV_per_atom": 77, "magnetic_order": "none"}, "notes_on_the_results": {"notes": ["The density has maxima away from the nuclei, whose 0.51 electrons per formula unit belong to no atom.", "Some are so faint that a small change of the density could remove them. Sc has +1.21 e with them and about +1.03 without, so its charge is not settled.", "The basins leave out 5% of the cell, where the density is under 0.001 electrons per bohr³ or belongs to no atom."]}, "run_times": {"this_property": ["Our DFT code, r²SCAN single point with Bader charges (10 atoms, 560 k-points): 45 s on 4 vCPUs (AMD EPYC)."]}}